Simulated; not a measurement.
{"formula": "K2Tl2MnCl6", "space_group": "C2/m", "property": "relaxed structure and formation energy", "method": {"name": "r²SCAN+U+rVV10 (U = 1.7 eV on Mn)", "program": "our DFT code", "known_error": "On oxides and halides with a U in our tests, it missed measured formation enthalpies by 0.03 eV per atom and volumes by 2% on average. Its competing phases and elements may have used any of our builds. Put on one zero, their energies agreed within 0.13 meV per atom in nine of ten, but about one magnetic run in fifty ended in another state."}, "notes": ["A learned potential took the relaxation's first steps, and DFT finished it. No distortion of lower symmetry was looked for, except any that an order of spins or orbitals brings, so the crystal may be unstable against one.", "The values with spin–orbit coupling rest on a further run, with no atom moved and the spins started along c. All the others leave it out. In our tests on six compounds, our DFT code and VASP differed by 0.01 eV per atom on average in the coupling's effect on the formation energy.", "The hull is built from a list of measured and predicted phases of these elements, in the same method. Most of those were relaxed by a learned potential and then loosely by DFT, which in a few left the potential's cell as it was.", "The energies of the metals with a U, and of O₂, F₂ and Cl₂, each have a shift that is fitted to measured formation enthalpies.", "A label such as Cl1 counts that element's sites, in the structure's order.", "The formation energy is relative to bcc K, hcp Tl, Mn's fitted energy and Cl₂'s fitted energy.", "Our list of phases has no other structure of this formula, so none was compared.", "Its gap is called direct or indirect in the zone of the magnetic cell, which is twice as large as the crystal's primitive cell and folds its bands.", "In our tests on five chlorides and bromides, the gap in r²SCAN with a U was up to 1.5 eV too narrow.", "With spin–orbit coupling a gap in r²SCAN+U+rVV10 is usually too narrow, so it needn't be nearer the real one than the gap without.", "r²SCAN+U+rVV10 can choose the wrong magnetic order, or give one to a crystal that really has none."], "caution": "Some of these results are doubtful; see the notes after them.", "values": {"formation_energy_eV_per_atom": -1.649, "energy_above_hull_meV_per_atom": 53, "band_gap_eV": 3.73, "gap_is_direct": false, "least_direct_gap_eV": 3.77, "density_g_per_cm3": 3.76, "volume_Å3_per_atom": 30.27, "magnetic_order": "antiferromagnetic", "kind_of_order_is_decided_in_this_method": false, "net_moment_μB_per_formula_unit": 0.0, "formation_energy_with_spin_orbit_eV_per_atom": -1.617, "band_gap_with_spin_orbit_eV": 3.46, "dimensions_of_bonding": 3, "is_polar": false, "nearest_neighbours_Å": {"Mn–Cl": 2.56, "K–Cl": 3.06, "Tl–Cl": 3.09}, "neighbours": {"K": "6 Cl (2 at 3.06, 2 at 3.08 and 2 at 3.10 Å) [KCl₆ octahedron, angles 73 to 103°]", "Tl": "6 Cl (2 at 3.09, 2 at 3.13 and 2 at 3.32 Å) [TlCl₆ octahedron, angles 71 to 100°]", "Mn": "6 Cl (4 at 2.56 and 2 at 2.59 Å) [MnCl₆ octahedron]", "Cl1": "1 Mn at 2.59 Å, 2 Tl at 3.09 Å and 2 K at 3.10 Å", "Cl2": "1 Mn at 2.56 Å, 2 K at 3.06 and 3.08 Å and 2 Tl at 3.13 and 3.32 Å"}, "shortest_distances_of_other_pairs_Å": {"K–K": 3.92}, "lowest_mixture_of_other_formulas": [{"formula": "TlCl", "space_group": "Pm-3m", "share_of_atoms": 0.364, "formation_energy_eV_per_atom": -1.158, "structure_is_from": "the Materials Project"}, {"formula": "K4MnCl6", "space_group": "R-3c", "share_of_atoms": 0.333, "formation_energy_eV_per_atom": -2.097, "structure_is_by_analogy": true}, {"formula": "KMnCl3", "space_group": "Pnma", "share_of_atoms": 0.303, "formation_energy_eV_per_atom": -1.919, "structure_is_from": "the Materials Project"}], "energy_above_that_mixture_meV_per_atom": 53}, "structure": {"cell": {"a": 7.661, "b": 12.405, "c": 7.403, "beta": 108.84}, "sites": [["K", "4g", 0, 0.342, 0], ["Tl", "4h", 0, 0.1841, 0.5], ["Mn", "2a", 0, 0, 0], ["Cl", "4i", 0.1957, 0, 0.7721], ["Cl", "8j", 0.2107, 0.1443, 0.2071]], "relaxed_in": "r²SCAN+U+rVV10 (U = 1.7 eV on Mn)", "before_relaxation": {"source": "a calculated one from the Alexandria database", "space_group": "C2/m", "cell": {"a": 7.792, "b": 12.636, "c": 7.599, "beta": 108.95}, "sites": [["K", "4g", 0, 0.3405, 0], ["Tl", "4h", 0, 0.1779, 0.5], ["Mn", "2a", 0, 0, 0], ["Cl", "4i", 0.1957, 0, 0.7797], ["Cl", "8j", 0.2058, 0.1428, 0.205]]}}, "notes_on_the_results": {"notes": ["Through its 6 Cl, Tl shares edges with 3 Tl and 2 Mn, and corners with 2 Mn. Through its 6 Cl, Mn shares edges with 4 Tl, and corners with 4 Tl. That count leaves out K.", "The magnetic order is undecided, since the lowest states are too close to rank with confidence. The spins lie 7.3 Å or more apart and hardly couple, so they would be paramagnetic at all but the lowest temperatures.", "The gap depends on the order: in r²SCAN+U+rVV10 and on the same k-points, another state, with a net moment of 5.0 μB per formula unit, has a gap that is 0.14 eV narrower.", "Occupations of the d shells' natural orbitals, out of 1 for each spin, with U = 1.7 eV on Mn: Mn, majority 1.00 × 3, 0.99 × 2 and minority 0.09 × 2, 0.02 × 3."]}, "run_times": {"relaxation_and_ground_state": ["The learned potential PET-OMat, first guess at the structure, which DFT may not use (11 atoms): 12 s on 4 vCPUs (AMD EPYC).", "Our DFT code, r²SCAN+U+rVV10 single point, 6 runs (11 atoms, spin-polarised): from 19 s (30 k-points, light settings) to 25 s (36 k-points, light settings) on 4 vCPUs (Intel Xeon), summing to 2.3 min.", "Our DFT code, r²SCAN+U+rVV10 single point, 5 runs (22 atoms, spin-polarised, light settings): from 4 s (15 k-points) to 15 s (18 k-points) on 16 vCPUs, summing to 44 s.", "Our DFT code, r²SCAN+U+rVV10 relaxation, 4 runs (spin-polarised): from 8 s (11 atoms, 5×5×5 k-mesh, 2 steps) to 18 s (11 atoms, 120 k-points, 2 steps) on 16 vCPUs, summing to 53 s.", "Our DFT code, r²SCAN+U+rVV10 single point with band energies, 4 runs (22 atoms, spin-polarised): from 6 s (12 k-points, bands at 12 k-points) to 49 s (60 k-points, bands at 57 k-points) on 16 vCPUs, summing to 2.0 min.", "Our DFT code, r²SCAN+U+rVV10+SOC single point with band energies, 2 runs (22 atoms, 12 k-points): 20 s (with a search for the band edges over many further k-points) and 76 s (bands at 12 k-points) on 16 vCPUs.", "Together these used 93 vCPU-minutes."]}}